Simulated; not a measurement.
{"formula": "Pd2Si", "space_group": "R-3m", "property": "relaxed structure and formation energy", "method": {"name": "r²SCAN", "program": "dft", "known_error": "On alloys and other crystals with few anions or none in our tests, it missed measured formation enthalpies by 0.05 eV per atom and volumes by 1.5% on average. Its competing phases and elements may have used one too. Put on one zero, their energies agreed within 0.13 meV per atom in nine of ten, but about one magnetic run in fifty ended in another state."}, "notes": ["A learned potential took the relaxation's first steps, and DFT finished it. No distortion of lower symmetry was looked for, except any that an order of spins or orbitals brings, so the crystal may be unstable against one.", "The hull is built from a list of measured and predicted phases of these elements, in the same method. Most of those were relaxed by a learned potential and then loosely by DFT, which in a few left the potential's cell as it was.", "In our tests the cohesive energies of 22 transition metals missed by 0.4 eV per atom on average, and a compound carries its elements' errors in proportion.", "The states at the Fermi level are averaged over about 0.1 eV.", "A label such as Pd1 counts that element's sites, in the structure's order.", "The formation energy is relative to fcc Pd (ferromagnetic in r²SCAN, unlike the real metal; the moments lower it by about 10 meV per atom) and diamond Si."], "values": {"formation_energy_eV_per_atom": -0.597, "energy_above_hull_meV_per_atom": 85, "cohesive_energy_eV_per_atom": 4.89, "band_gap_eV": 0.0, "states_at_fermi_level_per_eV_per_atom": 0.22, "unenhanced_sommerfeld_coefficient_mJ_per_K2_per_mol_of_atoms": 0.51, "density_g_per_cm3": 9.0, "volume_Å3_per_atom": 14.81, "magnetic_order": "none", "dimensions_of_bonding": 3, "is_polar": false, "nearest_neighbours_Å": {"Pd–Si": 2.43}, "neighbours": {"Pd1": "3 Si at 2.43 Å and 7 Pd (3 at 2.80, 3 at 2.81 and 1 at 3.14 Å)", "Pd2": "4 Si (1 at 2.47 and 3 at 2.48 Å) and 7 Pd (3 at 2.81, 3 at 2.83 and 1 at 3.14 Å)", "Si": "7 Pd (3 at 2.43, 1 at 2.47 and 3 at 2.48 Å)"}, "shortest_distances_of_other_pairs_Å": {"Si–Si": 3.01}, "lowest_mixture_of_other_formulas": [{"formula": "Pd5Si2", "space_group": "C2/c", "share_of_atoms": 0.718, "formation_energy_eV_per_atom": -0.599, "structure_is_from": "Alexandria"}, {"formula": "Pd6Si5", "space_group": "P2_1/m", "share_of_atoms": 0.282, "formation_energy_eV_per_atom": -0.533, "structure_is_by_analogy": true}], "energy_above_that_mixture_meV_per_atom": -17}, "measured": ["Measured on Pd2Si (P-62m): Sommerfeld coefficient 0.553 mJ/(K²·mol of atoms) (low-temperature specific heat).", "Measured on Pd2Si (P-62m): band gap 0 eV (a metal, no gap).", "Measured on Pd2Si (P-62m): density 9.6 g/cm³.", "Measured on Pd2Si (Fe2P type, P-62m): density 9.589 g/cm³ (X-ray density).", "Measured on Pd2Si (P-62m): density 9.59 g/cm³.", "Measured on Pd2Si (P-62m): formation enthalpy -240 kJ/mol (298 K).", "Measured on Pd2Si (P-62m): formation enthalpy -240.2 kJ/mol.", "Measured on SiPd2 (P-62m): volume 13.94 Å³/atom (diffraction)."], "structure": {"cell": {"a": 4.024, "c": 19.014}, "sites": [["Pd", "6c", 0, 0, 0.1256], ["Pd", "6c", 0, 0, 0.291], ["Si", "6c", 0, 0, 0.4209]], "relaxed_in": "r²SCAN", "before_relaxation": {"source": "a calculated one from the Alexandria database", "space_group": "R-3m", "cell": {"a": 4.022, "c": 19.63}, "sites": [["Pd", "6c", 0, 0, 0.1258], ["Pd", "6c", 0, 0, 0.2917], ["Si", "6c", 0, 0, 0.4199]]}}, "notes_on_the_results": {"notes": ["The crystal lies 85 meV per atom above another structure of this formula, a measured one (COD 9017376) in space group P-62m. That structure has a formation energy of −0.683 eV per atom and 14.1 Å³ per atom, and is listed with 9 atoms in its primitive cell. On its own mesh of k-points, that structure's gap is zero in r²SCAN.", "No lower state came from starting with parallel spins."]}, "run_times": {"relaxation_and_ground_state": ["The learned potential PET-MAD, first guess at the structure, which DFT may not use (6 atoms): 19 s on 4 vCPUs (Intel Xeon).", "r²SCAN single point, 5 runs (6 atoms): from 7 s (108 k-points, spin-polarised) to 14 s (1,323 k-points) on 4 vCPUs (AMD EPYC), summing to 46 s.", "r²SCAN relaxation (6 atoms, 500 k-points, 6 steps): 14 s on 4 vCPUs (AMD EPYC).", "r²SCAN single point with band energies (6 atoms, 500 k-points, bands at 264 k-points): 21 s on 4 vCPUs (AMD EPYC).", "Together these used 6.7 vCPU-minutes."]}}